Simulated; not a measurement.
{"formula": "Na3Y3NpS8", "space_group": "R-3m", "property": "electric field gradients and quadrupole couplings", "method": {"name": "r²SCAN", "program": "dft", "known_error": "In our tests on 74 crystals, none a known magnet or with a U, 83 quadrupole couplings lay typically 10% from the measured ones, but small ones can be far off, and in four salts with nearly degenerate d orbitals Fe's Mössbauer splittings were mostly 1.6 to 3 times too large."}, "notes": ["The gradients are for atoms at rest. Vzz is the tensor's principal value of largest size. A coupling is the size of eQVzz/h, for the isotope's tabulated quadrupole moment Q (Stone, IAEA, INDC(NDS)-0833, 2021). A site's number counts its element's sites in the structure's order.", "Spin–orbit coupling is left out, which can move the gradients at and beside Np. In our tests it moved some heavy elements' by next to nothing, and Bi's in Bi₂Se₃ by over half.", "The gradients are those of the magnetic state, whose order, uneven filling of the orbitals or slight distortion can give a site a gradient or an asymmetry that the structure's symmetry forbids. Where it makes a site's atoms differ, the largest is given. An NQR line leaves out the hyperfine field of that order, which would split it.", "The remaining notes are on the crystal's structure and ground state.", "A partly filled 5f shell has several states in r²SCAN, and a calculation can end in one that is up to 0.1 eV per atom above the lowest, with another gap and another ranking of the magnetic orders.", "The ground state's moments on neptunium are the spins alone, without the orbital moments that spin–orbit coupling brings. The real moments on neptunium, and their order, may be quite different, or they may vanish.", "r²SCAN puts the filled 5f levels of neptunium too high and the empty ones too low, so the real gap may be much wider than r²SCAN's.", "With spin–orbit coupling a gap in r²SCAN is usually too narrow, so it needn't be nearer the real one than the gap without.", "r²SCAN can choose the wrong magnetic order, or give one to a crystal that really has none."], "structure": {"cell": {"a": 7.976, "c": 19.901}, "sites": [["Na", "9d", 0.5, 0, 0.5], ["Y", "9e", 0.5, 0, 0], ["Np", "3a", 0, 0, 0], ["S", "6c", 0, 0, 0.2574], ["S", "18h", 0.164, 0.836, 0.0741]], "relaxed_in": "r²SCAN", "starting_structure": "a calculated one from the Alexandria database"}, "values": {"sites": {"Na": {"Vzz_1e21_V_per_m2": -0.137, "asymmetry": 0.05, "Vzz_axis": "at 46° to its shortest bond (to S)", "isotope": "23Na", "quadrupole_coupling_size_MHz": 0.344, "highest_NQR_line_MHz": 0.172}, "Y": {"Vzz_1e21_V_per_m2": 2.1, "asymmetry": 0.41}, "Np": {"Vzz_1e21_V_per_m2": null}, "S1": {"Vzz_1e21_V_per_m2": 0.007, "asymmetry": 0.29, "isotope": "33S", "quadrupole_coupling_size_MHz": 0.012, "highest_NQR_line_MHz": 0.006}, "S2": {"Vzz_1e21_V_per_m2": -0.88, "asymmetry": 0.15, "isotope": "33S", "quadrupole_coupling_size_MHz": 1.47, "highest_NQR_line_MHz": 0.74}}}, "ground_state": {"method": "r²SCAN", "program": "dft", "energy_above_hull_meV_per_atom": 14, "magnetic_order": "antiferromagnetic"}, "notes_on_the_results": {"notes": ["In 10²¹ V/m², Vzz comes out as +15.3 (asymmetry 0.00) at Np. That isn't given as a value, since the f shell may be partly filled, and this calculation can't be relied on for which of its orbitals are filled.", "Among the atoms of Na, Vzz lies along 3 different directions."]}, "run_times": {"this_property": ["r²SCAN single point with electric field gradients (30 atoms, 60 k-points, spin-polarised): 43 s on 16 vCPUs (AMD EPYC)."]}}